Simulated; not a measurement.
{"formula": "Y3Al5O12", "space_group": "Ia-3d", "property": "the elastic constants, and the bulk, shear and Young's moduli", "method": {"name": "small strains, starting from the crystal as relaxed in rev-vdW-DF2", "program": "VASP 6.6.1", "run_in": "rev-vdW-DF2", "as_run": ["VASP strained the relaxed crystal, in rev-vdW-DF2."], "in_general": "The cell is strained slightly along each independent direction, its atoms are relaxed, and the elastic constants are read from the stresses, in the ground state's own method and magnetic order. The moduli are Hill's means for a dense polycrystal at 0 K. They say how a perfect crystal gives at first, and nothing of when it yields or breaks. Our DFT code, VASP or ABINIT gives the forces and stresses, and our own scripts fit the constants to them. Outside our DFT code they also relax the atoms, and they correct VASP's stress for its cutoff."}, "notes": ["VASP strained the relaxed crystal, in rev-vdW-DF2."], "values": {"bulk_modulus_in_GPa": 177, "shear_modulus_in_GPa": 106, "Young's_modulus_in_GPa": 265}, "structure": {"cell": {"a": 12.052}, "sites": [["Y", "24c", 0.125, 0, 0.25], ["Al", "16a", 0, 0, 0], ["Al", "24d", 0.375, 0, 0.25], ["O", "96h", 0.0304, 0.0511, 0.649]], "relaxed_in": "rev-vdW-DF2", "starting_structure": "a measured one from the Crystallography Open Database"}, "notes_on_the_results": {"notes": ["Elastic constants in GPa (atoms relaxed under strains of about 1%): C₁₁ = 315, C₁₂ = 108, C₄₄ = 108.", "A polycrystal, by Hill's mean: bulk modulus 177 GPa, shear modulus 106 GPa, Young's modulus 265 GPa, Poisson's ratio 0.25."]}, "run_times": {"this_calculation": ["The learned potential PET-OMat, finite-difference Hessian to precondition DFT's relaxation, 2 runs (80 atoms): 35 s each on 4 vCPUs (AMD EPYC).", "VASP, rev-vdW-DF2 relaxation in a fixed cell for the elastic constants, 2 runs (80 atoms, 3×3×3 k-mesh): 1.8 h (8 steps) and 1.9 h (10 steps) on 32 vCPUs.", "Together these used 118 vCPU-hours."]}}